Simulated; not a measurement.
{"formula": "RbZn2(BO3)Cl2", "space_group": "R32", "property": "infrared spectrum", "method": {"name": "r²SCAN, from the harmonic vibrations at Γ and the Born charges", "program": "dft", "known_error": "In our tests of r²SCAN on 200 measured infrared and Raman lines of 41 crystals, half of the frequencies were within 1.6% and nine in ten within 7%, soft ones worst, but no intensity was compared with a measurement."}, "notes": ["By symmetry, the optical modes are 3A1, seen in Raman spectra alone; 5A2, seen in infrared spectra alone; and 8E, seen in both Raman and infrared spectra.", "Only a few kinds of bond are examined in naming a mode's motion, so it may also stretch others.", "The lines are at their harmonic, transverse frequencies. Stability away from Γ wasn't calculated. Intensities are areas, averaged over directions and for a mole of the formula as it's written. A relative one has the largest as 100, and is null where symmetry forbids the line. Brackets give the direction of the field that is absorbed. Only the main shares of the kinetic energy are given.", "The remaining notes are on the crystal's structure and ground state.", "The gap in r²SCAN is typically 20 to 30% too narrow, by our tests."], "structure": {"cell": {"a": 4.972, "c": 27.379}, "sites": [["Rb", "3a", 0, 0, 0], ["Zn", "6c", 0, 0, 0.1926], ["B", "3b", 0, 0, 0.5], ["O", "9e", 0.7236, 0, 0.5], ["Cl", "6c", 0, 0, 0.275]], "relaxed_in": "r²SCAN", "starting_structure": "a calculated one from the Open Quantum Materials Database"}, "values": {"infrared_active_lines": 13, "strongest_line_cm-1": 1262, "its_intensity_km_per_mol": 2780, "total_intensity_km_per_mol": 4125, "highest_polar_longitudinal_frequency_cm-1": 1322, "lines": [{"frequency_cm-1": 38, "symmetry": "E (⊥ c)", "relative_intensity": 0, "raman_active": true, "kinetic_energy": "Rb 37%, Zn 27%, Cl 17%"}, {"frequency_cm-1": 74, "symmetry": "A2 (∥ c)", "relative_intensity": 1, "raman_active": false, "kinetic_energy": "Rb 73%"}, {"frequency_cm-1": 93, "symmetry": "E (⊥ c)", "relative_intensity": 0, "raman_active": true, "kinetic_energy": "Cl 89%"}, {"frequency_cm-1": 113, "symmetry": "E (⊥ c)", "relative_intensity": 3, "raman_active": true, "kinetic_energy": "Cl 63%, Rb 34%"}, {"frequency_cm-1": 138, "symmetry": "A1", "relative_intensity": null, "raman_active": true, "kinetic_energy": "Zn 66%, Cl 34%"}, {"frequency_cm-1": 163, "symmetry": "E (⊥ c)", "relative_intensity": 3, "raman_active": true, "kinetic_energy": "O 56%, Zn 33%"}, {"frequency_cm-1": 196, "symmetry": "A2 (∥ c)", "relative_intensity": 3, "raman_active": false, "kinetic_energy": "O 60%, Zn 26%"}, {"frequency_cm-1": 218, "symmetry": "E (⊥ c)", "relative_intensity": 1, "raman_active": true, "kinetic_energy": "Zn 73%, O 27%"}, {"frequency_cm-1": 279, "symmetry": "A2 (∥ c)", "relative_intensity": 6, "raman_active": false, "kinetic_energy": "Cl 73%, Zn 23%"}, {"frequency_cm-1": 311, "symmetry": "A1", "relative_intensity": null, "raman_active": true, "kinetic_energy": "Cl 66%, Zn 34%"}, {"frequency_cm-1": 391, "symmetry": "E (⊥ c)", "relative_intensity": 21, "raman_active": true, "kinetic_energy": "O 63%, Zn 25%", "motion": "shifts BO₃ groups"}, {"frequency_cm-1": 494, "symmetry": "A2 (∥ c)", "relative_intensity": 2, "raman_active": false, "kinetic_energy": "O 82%", "motion": "turns BO₃ groups"}, {"frequency_cm-1": 692, "symmetry": "E (⊥ c)", "relative_intensity": 4, "raman_active": true, "kinetic_energy": "O 91%", "motion": "bends BO₃ groups"}, {"frequency_cm-1": 715, "symmetry": "A2 (∥ c)", "relative_intensity": 4, "raman_active": false, "kinetic_energy": "B 70%, O 30%", "motion": "bends BO₃ groups"}, {"frequency_cm-1": 970, "symmetry": "A1", "relative_intensity": null, "raman_active": true, "kinetic_energy": "O 100%", "motion": "stretches B–O symmetrically"}, {"frequency_cm-1": 1262, "symmetry": "E (⊥ c)", "relative_intensity": 100, "raman_active": true, "kinetic_energy": "B 74%, O 26%", "motion": "stretches B–O antisymmetrically"}]}, "ground_state": {"method": "r²SCAN", "program": "dft", "energy_above_hull_meV_per_atom": 0, "magnetic_order": "none"}, "notes_on_the_results": {"notes": ["The Born charges, as means over directions and each element's atoms, are 1.18 for Rb, 2.00 for Zn, 2.08 for B, −1.75 for O and −1.00 for Cl. A line's dipole needn't follow from the mean Born charges, since their principal values run from 0.40 to 2.92 for B, from −2.67 to −0.81 for O and from −1.38 to −0.81 for Cl."]}, "run_times": {"this_property": ["r²SCAN DFPT Γ-point phonons, permittivity and Born charges with their ground state (9 atoms, 49 k-points, further k-points of its own for the field's response): 23 s on 16 vCPUs (AMD EPYC)."]}}